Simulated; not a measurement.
{"formula": "Pd4InAl3", "space_group": "R3", "property": "relaxed structure and formation energy", "method": {"name": "r²SCAN", "program": "dft", "known_error": "On alloys and other crystals with few anions or none in our tests, it missed measured formation enthalpies by 0.05 eV per atom and volumes by 1.5% on average. Its competing phases and elements may have used any of our builds. Put on one zero, their energies agreed within 0.13 meV per atom in nine of ten, but about one magnetic run in fifty ended in another state."}, "notes": ["A learned potential took the relaxation's first steps, and DFT finished it. No distortion of lower symmetry was looked for, except any that an order of spins or orbitals brings, so the crystal may be unstable against one.", "The hull is built from a list of measured and predicted phases of these elements, in the same method. Most of those were relaxed by a learned potential and then loosely by DFT, which in a few left the potential's cell as it was.", "In our tests the cohesive energies of 22 transition metals missed by 0.4 eV per atom on average, and a compound carries its elements' errors in proportion.", "The states at the Fermi level are averaged over about 0.1 eV.", "A label such as Pd1 counts that element's sites, in the structure's order.", "The formation energy is relative to fcc Pd (ferromagnetic in r²SCAN, unlike the real metal; the moments lower that metal by about 10 meV per Pd atom), tetragonal In and fcc Al.", "Our list of phases has no other structure of this formula, so none was compared."], "values": {"formation_energy_eV_per_atom": -0.793, "energy_above_hull_meV_per_atom": 44, "cohesive_energy_eV_per_atom": 4.49, "band_gap_eV": 0.0, "states_at_fermi_level_per_eV_per_atom": 0.27, "unenhanced_sommerfeld_coefficient_mJ_per_K2_per_mol_of_atoms": 0.64, "density_g_per_cm3": 8.42, "volume_Å3_per_atom": 15.31, "magnetic_order": "none", "dimensions_of_bonding": 3, "is_polar": true, "nearest_neighbours_Å": {"Pd–Al": 2.55, "Pd–In": 2.69}, "neighbours": {"Pd1": "6 Al (3 at 2.65 and 3 at 2.66 Å), 1 In at 2.69 Å and 6 Pd (3 at 2.96 and 3 at 3.16 Å)", "Pd2": "5 Al at 2.55 to 2.80 Å, 2 In at 2.69 and 2.72 Å and 6 Pd at 2.96 to 3.16 Å", "In": "7 Pd (4 at 2.69 and 3 at 2.72 Å) and 6 Al (3 at 3.07 and 3 at 3.09 Å)", "Al": "7 Pd at 2.55 to 2.80 Å, 4 Al (2 at 3.01 and 2 at 3.12 Å) and 2 In at 3.07 and 3.09 Å"}, "lowest_mixture_of_other_formulas": [{"formula": "PdAl", "space_group": "P2_13", "share_of_atoms": 0.75, "formation_energy_eV_per_atom": -0.926, "structure_is_from": "the Materials Project"}, {"formula": "Pd13In9", "space_group": "P-3m1", "share_of_atoms": 0.131, "formation_energy_eV_per_atom": -0.588, "structure_is_by_analogy": true}, {"formula": "Pd2In3", "space_group": "P-3m1", "share_of_atoms": 0.119, "formation_energy_eV_per_atom": -0.556, "structure_is_from": "the Materials Project"}], "energy_above_that_mixture_meV_per_atom": 44}, "structure": {"cell": {"a": 6.976, "c": 8.721}, "sites": [["Pd", "3a", 0, 0, 0], ["Pd", "9b", 0.0187, 0.7596, 0.4573], ["In", "3a", 0, 0, 0.6918], ["Al", "9b", 0.1082, 0.3987, 0.8972]], "relaxed_in": "r²SCAN", "before_relaxation": {"source": "a calculated one from the Open Quantum Materials Database", "space_group": "R3", "cell": {"a": 7.027, "c": 8.777}, "sites": [["Pd", "3a", 0, 0, 0], ["Pd", "9b", 0.0178, 0.7589, 0.457], ["In", "3a", 0, 0, 0.6918], ["Al", "9b", 0.1079, 0.3982, 0.8973]]}}, "notes_on_the_results": {"notes": ["No lower state came from starting with parallel spins.", "Its electrons could fill whole bands, but these overlap the next by at least 1.56 eV."]}, "run_times": {"relaxation_and_ground_state": ["The learned potential PET-MAD, first guess at the structure, which DFT may not use (8 atoms): 15 s on 4 vCPUs (AMD EPYC).", "r²SCAN single point, 5 runs (8 atoms): from 8 s (250 k-points, light settings) to 18 s (686 k-points) on 4 vCPUs (AMD EPYC), summing to 64 s.", "r²SCAN relaxation (8 atoms, 324 k-points, 5 steps): 9 s on 16 vCPUs (AMD EPYC).", "r²SCAN single point with band energies (8 atoms, 432 k-points, bands at 342 k-points): 14 s on 16 vCPUs (AMD EPYC).", "Together these used 11 vCPU-minutes."]}}